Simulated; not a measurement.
{"reaction": "[SnF₄(OH)₂]²⁻ + HF ⇌ [SnF₅(OH)]²⁻ + H₂O", "what": "Exchange of hydroxide, oxide or water for HF, to give Sn(IV) with 5 × fluoride, at a net charge of −2", "ligand": {"name": "fluoride", "as_a_neutral_molecule": "HF", "SMILES_without_its_movable_protons,_and_with_its_donors_numbered": "[F-:1]"}, "about": "An equilibrium in water at 25 °C and infinite dilution, of the sort that decides what wet etches, cleans and polishes dissolve and keep in solution. A complex here has one central atom, and is given in its lowest form found, with whatever number of bound waters that has. Ions and ligands are crossed to fill series, so many of these species would really precipitate, polymerise or react further, or form too slowly to be seen, and none of that is considered.", "series": ["Exchange of hydroxide, oxide or water for HF, to give M(IV) with 5 × fluoride, at a net charge of −2", "Exchange of hydroxide, oxide or water for L, with a charge of 0, to give Sn(IV) with 5 × L, at a net charge of −2", "Exchange of hydroxide, oxide or water for HF, to give Sn(IV) with n × fluoride, at a net charge of −2", "Exchange of hydroxide, oxide or water for HF, to give Sn(IV) with 5 × fluoride, at a net charge of q"], "method": {"solvent": "There are two models of the water, both inside a continuum. The fuller one gives each solute 12 explicit outer waters, beyond any that are bound to its centre. The other has no outer waters. The continuum has no hydrogen bonds, and hydrates small or highly charged ions too weakly, so without outer waters a reaction that neutralises charge is often too favourable by many powers of ten.", "structures": "The learned potential OrbMol-v2, with a cheap continuum and corrections from DFT, searched the number of bound waters, the donors, the protons' places, the shape and the conformation. The lowest forms were then relaxed in B3LYP-D4 by PySCF, in C-PCM water with SMD's radii, with def2-SVP on H to F, def2-TZVP on heavier atoms (less the main groups' f functions), and diffuse functions on N, chalcogens and halogens. They were ranked by their free energy in ωB97M-V, the main method, less 8 kJ/mol for each bound water, which is our estimate of its gain from outer waters. The lowest was given outer waters, as were any close second and any likely form with one or two more bound waters, which may last only among outer ones. The lowest of those was then taken, by that method and the potential's vibrations, or by DFT's own where those were in doubt. It's used in every method. The model with no outer waters uses the form from which that cluster was begun, which needn't be its own lowest. Except under its clusters, a species is described below as it is with no outer waters.", "outer_waters": "The learned potential searched about 250 arrangements of the outer waters on that form, and B3LYP-D4 relaxed the whole of the likeliest cluster in which the solute keeps its protons and ligands. Its vibrations are from one-sided differences of DFT's forces, less the potential's estimate of their anharmonic error. A solute X has the chemical potential of X(H₂O)₁₂, less that of (H₂O)₁₂ at a twelfth of the liquid's concentration. One minimum so stands for the liquid's many arrangements. Bound waters may come off as it relaxes, which leaves more than 12 outer ones, and those further ones are subtracted at water's own chemical potential. The solute's conformation isn't searched again among the waters, so it may keep an inner hydrogen bond that they would really open. A free ligand, or an ion with only water's ligands, usually has the mean of two or three independent searches. Any CCSD(T) value with outer waters is ωB97M-V's, plus what CCSD(T) changes in the reaction without them, in which each proton is for this counted as H₃O⁺ less H₂O. There is none if a species has another form among the waters.", "free_energies": "All methods share the terms for nuclear motion: a rigid rotor with B3LYP-D4's unscaled harmonic vibrations, from differences of its forces, with Grimme's free-rotor entropy for modes under about 100 cm⁻¹. Small imaginary wavenumbers, which waters' nearly free turns often give, count as real. The terms include the spin's multiplicity and the symmetry number, which for a complex and its clusters is that of its donors on the nearest ideal polyhedron, halved if it's chiral and its ligand isn't. A linear complex has the whole molecule's, if that is larger. Other forms, conformers and orbital degeneracy aren't counted. Solutes are at 1 mol/L, and water is the pure liquid.", "energies": "Final energies are single points by PySCF, in the def2-TZVPD basis with density fitting, in SMD's continuum of water at 25 °C, with SMD18's radii for Br and I and at least 2 Å for each metal. Elements past Kr have def2's scalar-relativistic core potentials, and there is no other relativity, no spin–orbit coupling and no counterpoise correction. The second continuum is C-PCM, with 1.2 times the van der Waals radii (1.32 Å for H, and at least 2.4 Å for metals) and no surface tensions. The values in a vacuum are on the same structures. There most ions with two or more negative charges don't bind their last electrons, which only the basis holds in. CCSD(T) is a composite estimate of its basis limit in a vacuum, with ωB97M-V's solvation energy added: Hartree–Fock in quadruple zeta, MP2's correlation extrapolated from triple and quadruple zeta (both by PySCF), and Psi4's DLPNO-CCSD(T) less its local MP2 in triple zeta, with its normal cut-offs, but for a tight one on pairs and looser ones on triples. The bases are jun-cc-pV(n+d)Z for H, B to F and Al to Cl, cc-pwCVnZ for the d block, and aug-cc-pwCVnZ less its highest diffuse shell for the heavier p block, with core potentials from Cu on. The d block's outer cores and the heavier p block's d shells are correlated, and other cores are frozen. On 14 small reactions of ours, the local approximation was 0.014 eV (0.6% of their mean size) from canonical CCSD(T) on average, and at most 0.04 eV (3%), and bound every complex a little too weakly.", "water": "With outer waters, a water molecule's chemical potential is the step from (H₂O)₁₂ to (H₂O)₁₃, by the means of about 16 searches of each. Without them, it's that of one molecule in the continuum, at 55.34 mol/L.", "properties": "Charges, spins and Wiberg's bond orders are of ωB97M-V's orbitals in SMD, in intrinsic atomic orbitals that are built on the free atoms' Hartree–Fock orbitals. The frontier levels are that calculation's too, where the lowest empty one is often a diffuse state, and the dipole is about the centre of mass.", "tests": "Of 464 species that were searched again with twice the starts, 13 came out over 14 kJ/mol lower with outer waters, which is 2.5 powers of ten in a constant, and 13 as much higher. The largest fall was 25 kJ/mol. Of 925 searches of outer waters on ions that had several, 1 ended over 25 kJ/mol above their middle one, or the lower of two. Such a stray is left out, but wouldn't be noticed in a complex with a ligand, which nearly always has only one. In 189 reactions with no outer waters, ωB97M-V/def2-QZVPPD was 2.9 kJ/mol from the main method on average (4.2% of their free energies' mean size). In 189 reactions with no outer waters, ωB97M-V by Psi4 was 0.9 kJ/mol from the main method on average (1.3% of their free energies' mean size).", "runs": "The runs below include those on rival forms, whose warnings needn't apply to the forms that are used."}, "results": [{"model": "with 12 outer waters", "equation": "[SnF₄(OH)₂]²⁻ + HF ⇌ [SnF₅(OH)]²⁻ + H₂O", "known_error": "We found too few measured constants of this sort to check it. As a rough guide, this is the check of our binding constants. Against 553 binding constants that were measured, or follow from measured constants, ωB97M-V's values with 12 outer waters were 2.5 powers of ten off on average (50% of their mean size), with a mean error of +1.8.", "scatter": "Independent searches of one solute's outer waters scatter by about 6 kJ/mol, which here is a standard deviation of about 1.5 in the value.", "log₁₀ K of exchange": {"ωB97M-V": 5.4, "PBE0-D3(BJ)": 4.6, "r²SCAN-D4": 3.8, "CCSD(T)": 5.2}, "agreement": "The 4 methods agree in sign, and span 1.6, or 30% of ωB97M-V's value. They share the structures and the model of the water, whose errors aren't in that spread."}, {"model": "with no outer waters", "equation": "[SnF₄(OH)₂]²⁻ + HF ⇌ [SnF₅(OH)]²⁻ + H₂O", "known_error": "We found too few measured constants of this sort to check it. As a rough guide, this is the check of our binding constants. Against 553 binding constants that were measured, or follow from measured constants, ωB97M-V's values with no outer waters were 9.3 powers of ten off on average (185% of their mean size), with a mean error of +9.3.", "log₁₀ K of exchange": {"ωB97M-V": 8.8, "PBE0-D3(BJ)": 8.7, "r²SCAN-D4": 9.2, "LC-ωPBE-D3(BJ)": 9.2, "CCSD(T)": 8.6}, "agreement": "The 5 methods agree in sign, and span 0.6, or 7% of ωB97M-V's value. They share the structures and the model of the water, whose errors aren't in that spread.", "in_another_continuum": {"ωB97M-V in C-PCM": 9.4}}], "free_energy's_parts_kJ_per_mol": {"ωB97M-V energy in a vacuum": -69.4, "ωB97M-V SMD solvation": 6.6, "B3LYP-D4 nuclear motion, with spin and symmetry": 12.8, "total with no outer waters": -50.0, "ωB97M-V change to the model with outer waters": 19.4, "total with 12 outer waters": -30.6}, "species": [{"species": "[SnF₄(OH)₂]²⁻", "spin": "singlet", "coordination_number": 6, "shape": "octahedral", "opposite_each_other": ["F and F", "F and OH", "F and OH"], "bonds_to_the_centre": [{"donor": "F", "B3LYP-D4_lengths_Å": [2.032, 2.033, 2.034, 2.039], "ωB97M-V_bond_orders": [0.44, 0.43, 0.43, 0.42]}, {"donor": "OH", "B3LYP-D4_lengths_Å": [2.041, 2.046], "ωB97M-V_bond_orders": [0.56, 0.56]}], "ωB97M-V_charges_e": {"Sn": 2.06, "F, on average": -0.71, "OH, on average": -0.61}, "most_positive_proton": {"on": "O", "ωB97M-V_charge_e": 0.384, "B3LYP-D4_bond_length_Å": 0.969}, "ωB97M-V_levels_eV": {"highest filled": -10.631, "lowest empty": 0.562}, "ωB97M-V_dipole_D": 2.4, "ωB97M-V_SMD_solvation_energy_kJ_per_mol": -864.5, "CCSD_T1_diagnostic": 0.015, "B3LYP-D4_zero_point_energy_kJ_per_mol": 84.4, "symmetry_number": 2, "searched": {"relaxations by the learned potential": 352, "constitutions ranked by DFT": 4, "forms that DFT began to relax": 9}, "its_clusters_with_outer_waters": [{"hydrogen_bonds_given_to_the_outer_waters": 2, "hydrogen_bonds_taken_from_them": 9, "ωB97M-V_charge_on_them_e": -0.45, "B3LYP-D4_bonds_to_the_centre_Å": {"F": [2.027, 2.034, 2.048, 2.061], "OH": [2.023, 2.027]}, "ωB97M-V_chemical_potential_less_that_with_no_outer_waters_kJ_per_mol": -20.8}]}, {"species": "HF", "spin": "singlet", "most_positive_proton": {"on": "F", "ωB97M-V_charge_e": 0.511, "B3LYP-D4_bond_length_Å": 0.936}, "ωB97M-V_most_negative_donor's_charge_e": -0.51, "ωB97M-V_levels_eV": {"highest filled": -14.327, "lowest empty": 2.126}, "ωB97M-V_dipole_D": 2.17, "ωB97M-V_SMD_solvation_energy_kJ_per_mol": -17.9, "CCSD_T1_diagnostic": 0.01, "B3LYP-D4_zero_point_energy_kJ_per_mol": 23.4, "symmetry_number": 1, "searched": {"relaxations by the learned potential": 88, "constitutions ranked by DFT": 1, "forms that DFT began to relax": 1}, "its_clusters_with_outer_waters": [{"hydrogen_bonds_given_to_the_outer_waters": 1, "hydrogen_bonds_taken_from_them": 2, "ωB97M-V_charge_on_them_e": 0.17, "ωB97M-V_chemical_potential_less_that_with_no_outer_waters_kJ_per_mol": -12.1}, {"hydrogen_bonds_given_to_the_outer_waters": 1, "hydrogen_bonds_taken_from_them": 1, "ωB97M-V_charge_on_them_e": 0.16, "ωB97M-V_chemical_potential_less_that_with_no_outer_waters_kJ_per_mol": -9.1}, {"hydrogen_bonds_given_to_the_outer_waters": 1, "hydrogen_bonds_taken_from_them": 2, "ωB97M-V_charge_on_them_e": 0.17, "ωB97M-V_chemical_potential_less_that_with_no_outer_waters_kJ_per_mol": -8.6}]}, {"species": "[SnF₅(OH)]²⁻", "spin": "singlet", "coordination_number": 6, "shape": "octahedral", "opposite_each_other": ["F and F", "F and F", "F and OH"], "bonds_to_the_centre": [{"donor": "F", "B3LYP-D4_lengths_Å": [2.016, 2.018, 2.024, 2.024, 2.024], "ωB97M-V_bond_orders": [0.46, 0.45, 0.44, 0.44, 0.44]}, {"donor": "OH", "B3LYP-D4_lengths_Å": [2.031], "ωB97M-V_bond_orders": [0.58]}], "ωB97M-V_charges_e": {"Sn": 2.1, "F, on average": -0.7, "OH": -0.6}, "most_positive_proton": {"on": "O", "ωB97M-V_charge_e": 0.387, "B3LYP-D4_bond_length_Å": 0.97}, "ωB97M-V_levels_eV": {"highest filled": -10.761, "lowest empty": 0.548}, "ωB97M-V_dipole_D": 2.64, "ωB97M-V_SMD_solvation_energy_kJ_per_mol": -845.0, "CCSD_T1_diagnostic": 0.0149, "B3LYP-D4_zero_point_energy_kJ_per_mol": 55.9, "symmetry_number": 4, "searched": {"relaxations by the learned potential": 352, "constitutions ranked by DFT": 3, "forms that DFT began to relax": 3}, "B3LYP-D4_harmonic_wavenumbers_cm⁻¹": "123 128 138 146 195 212 212 218 219 230 425 430 491 495 510 544 827 3794", "B3LYP-D4_atoms_Å": "Sn 0.000 0.000 0.000; F 0.241 -2.006 0.113; F -0.104 2.008 -0.229; F 1.331 0.242 1.505; F -1.268 -0.242 -1.551; F 1.534 0.021 -1.308; O -1.586 -0.028 1.268; H -1.283 0.088 2.182", "its_clusters_with_outer_waters": [{"hydrogen_bonds_given_to_the_outer_waters": 1, "hydrogen_bonds_taken_from_them": 7, "ωB97M-V_charge_on_them_e": -0.36, "B3LYP-D4_bonds_to_the_centre_Å": {"F": [2.011, 2.019, 2.021, 2.023, 2.042], "OH": [2.002]}, "ωB97M-V_chemical_potential_less_that_with_no_outer_waters_kJ_per_mol": -20.3}], "the_first_cluster's_B3LYP-D4_atoms_Å": "Sn 0.000 0.000 0.000; F 0.146 -2.019 0.267; F -0.002 1.986 -0.376; F 1.656 0.206 1.143; F -1.550 -0.287 -1.261; F 1.218 -0.231 -1.583; O -1.300 0.220 1.507; H -0.951 -0.044 2.379; O 1.139 1.295 3.586; H 0.452 0.669 3.906; H 1.447 0.879 2.753; O 2.698 1.785 -2.650; H 2.169 1.049 -2.273; H 3.321 1.353 -3.253; O -3.869 -1.338 -0.231; H -3.032 -0.983 -0.599; H -4.424 -0.541 -0.057; O -2.398 4.141 2.705; H -2.387 4.358 3.649; H -1.459 3.898 2.486; O -5.317 0.950 0.366; H -4.684 1.286 1.054; H -6.131 0.746 0.851; O 1.659 -3.682 -1.272; H 1.112 -3.088 -0.715; H 1.545 -4.558 -0.877; O -3.441 1.641 2.177; H -2.625 1.174 1.847; H -3.144 2.557 2.393; O 0.126 3.395 2.019; H 0.072 2.951 1.147; H 0.435 2.687 2.632; O -0.824 -2.979 2.672; H -0.415 -2.682 1.833; H -1.790 -2.875 2.508; O -0.762 -0.670 4.238; H -0.683 -1.539 3.776; H -1.736 -0.525 4.308; O -3.520 -2.448 2.217; H -4.157 -3.176 2.275; H -3.641 -2.059 1.307; O -3.538 -0.379 4.109; H -3.619 -1.130 3.478; H -3.582 0.416 3.529"}], "run_times": ["a search by a learned potential (OrbMol-v2, with a cheap continuum), with single points by B3LYP-D4 in C-PCM water in PySCF, 4 runs (2 to 9 atoms): 18 to 61 s each on 8 vCPUs (AMD EPYC).", "relaxation of the likeliest forms by B3LYP-D4 in C-PCM water, in PySCF, 4 runs (2 to 9 atoms): 16 to 208 s each on 4 vCPUs (AMD EPYC).", "a search by a learned potential (OrbMol-v2, with a cheap continuum), with single points and forces by B3LYP-D4 in C-PCM water in PySCF, 2 runs (8 to 9 atoms): 54 to 57 s each on 8 vCPUs (Intel Xeon).", "vibrations by B3LYP-D4 in C-PCM water, in PySCF, 4 runs (2 to 9 atoms): 5 to 172 s each on 4 vCPUs (AMD EPYC, Intel Xeon).", "def2-TZVPD single points in PySCF, in four functionals in SMD water, and in ωB97M-V also in C-PCM and a vacuum, 8 runs (2 to 9 atoms): 9 to 235 s each on 4 vCPUs (AMD EPYC, Intel Xeon).", "a search of outer waters by a learned potential (OrbMol-v2, with a cheap continuum), 5 runs (38 to 45 atoms): 368 to 795 s each on 32 vCPUs (AMD EPYC, Intel Xeon).", "relaxation with outer waters by B3LYP-D4 in C-PCM water, in PySCF, 5 runs (38 to 45 atoms): 313 to 1,161 s each on 16 vCPUs (AMD EPYC, Intel Xeon).", "vibrations with outer waters by B3LYP-D4 in C-PCM water, in PySCF, 6 runs (38 to 45 atoms): 856 to 1,920 s each on 32 vCPUs (AMD EPYC).", "def2-TZVPD single points in PySCF, in three functionals in SMD water, 2 runs (44 to 45 atoms): 775 to 873 s each on 16 vCPUs (AMD EPYC, Intel Xeon).", "def2-TZVPD single points in PySCF, in three functionals in SMD water, 3 runs (38 atoms): 551 to 857 s each on 8 vCPUs (AMD EPYC, Intel Xeon)."]}